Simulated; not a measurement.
{"formula": "TiCoPd2", "space_group": "P4/mmm", "property": "orbital make-up of the electronic states", "method": {"name": "r²SCAN, with Löwdin's projections of the states", "program": "our DFT code", "known_error": "In our tests on 61 crystals, our DFT code and VASP agreed within 0.05 eV on a centre and 1 point on a share nine times in ten, but another choice of orbitals often changes a share by 10 to 60% of itself, and typically moves a centre by 0.1 eV, or by 0.3 for an early metal's d and 0.7 for a metal's p."}, "notes": ["Our DFT code projects the states on free atoms' orbitals, made orthogonal by Löwdin's method, and our own script averages over energy, so counts and shares are approximate.", "A shell's centre is the mean energy of the middle 80% of its filled states, over all its element's atoms, and its marks are the means around their 10% and 90% points. Its count includes its share of the bonds, so a formally empty shell has one too.", "Energies are from the Fermi level, and states are counted down to −12 eV, or −17 for Ti 3d. A shell may have gaps between its marks, so its centre is a mean and needn't be a level. Weight in a distant band can pull a mark far out, and the centre too.", "Densities of states are of both spins, and are converged to about 5%, except beside narrow peaks and in dips. Those at the Fermi level are averaged over about 0.1 eV, so beside a steep edge they take in its tail.", "The rest of the states lies in shells that aren't named, such as most elements' outer s, or in no orbital, as between the atoms. Most metals' empty p shells aren't projected on, so their neighbours' counts and shares take in part of that weight.", "The remaining notes are on the crystal's structure and ground state.", "r²SCAN puts the magnetic metals Cr, Fe and Co too low in energy beside many of their compounds, so one that has been made can seem unstable, most of all where that element is among its competing phases.", "r²SCAN can give a metal moments that are too large, or that the real one lacks, and can choose the wrong order."], "values": {"filled_shells": {"Ti 3d": {"electrons_per_atom": 2.8, "centre_eV": -2.67, "lower_mark_eV": -5.3, "upper_mark_eV": -0.7}, "Co 3d": {"electrons_per_atom": 7.8, "centre_eV": -2.18, "lower_mark_eV": -4.3, "upper_mark_eV": -0.7}, "Pd 4d": {"electrons_per_atom": 9.2, "centre_eV": -3.97, "lower_mark_eV": -5.5, "upper_mark_eV": -1.9}}, "states_at_the_fermi_level_per_eV_per_atom": 0.46, "mean_states_per_eV_per_atom_in_ranges_from_the_fermi_level": {"−1.5 to 0 eV": 0.83, "−0.3 to 0 eV": 0.42, "0 to 0.3 eV": 0.59, "0 to 1.5 eV": 1.33}, "shares_at_the_fermi_level_percent": {"Co 3d": 50, "Pd 4d": 21, "Ti 3d": 21, "the rest": 9}, "states_at_the_fermi_level_per_eV_per_atom_of_its_element": {"Ti 3d": 0.38, "Co 3d": 0.91, "Pd 4d": 0.19}}, "structure": {"cell": {"a": 3.81, "c": 3.814}, "sites": [["Ti", "1a", 0, 0, 0], ["Co", "1c", 0.5, 0.5, 0], ["Pd", "2e", 0, 0.5, 0.5]], "relaxed_in": "r²SCAN", "starting_structure": "a calculated one from the Alexandria database"}, "ground_state": {"method": "r²SCAN", "program": "our DFT code", "energy_above_hull_meV_per_atom": 83, "magnetic_order": "ferrimagnetic"}, "notes_on_the_results": {"notes": ["Within 1.5 eV of the Fermi level the density of states, per eV and atom and averaged over about 0.1 eV, is highest (2.26) at +0.85 eV. Within 1.5 eV of the Fermi level it is lowest (0.27) at +0.40 eV."]}, "run_times": {"this_property": ["Our DFT code, r²SCAN single point with density of states (4 atoms, 9×9×9 k-mesh, 17×17×17 k-mesh for the density of states, spin-polarised): 44 s on 4 vCPUs (AMD EPYC)."]}}